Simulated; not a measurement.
{"formula": "Tl2PaTaO6", "space_group": "Fm-3m", "property": "effective masses", "method": {"name": "r²SCAN without spin–orbit coupling or phonons, as the bare bands' conductivity masses, averaged over each edge's carriers at 300 K", "program": "The DFT code and BoltzTraP2 26.3.1"}, "notes": ["The distance to the next band is the least at one k-point, among the states within 0.1 eV of the edge.", "In reality an actinide's 5f bands are much changed by spin–orbit coupling and by correlation, which are left out, so the figures for any edge that is made of them are only a rough guide.", "The remaining notes are on the crystal's structure and ground state.", "Few compounds of Pa have been made, so a missing competing phase is likelier than usual.", "Where empty 5f levels set the gap, that in r²SCAN can be far narrower than a hybrid functional's, and we haven't tested it against measurement.", "With spin–orbit coupling a gap in r²SCAN is usually too narrow, so it needn't be nearer the real one than the gap without."], "caution": "Some of these results are doubtful; see the notes after them.", "values": {"electron_mass_mₑ": 8.6, "electron_density_of_states_mass_mₑ": 19, "effective_density_of_conduction_states_at_300_K_per_cm3": 2e+21, "conduction_bottom_at": "L", "distance_to_the_next_conduction_band_eV": 0.15, "hole_mass_mₑ": 0.55, "hole_density_of_states_mass_mₑ": 1.4, "effective_density_of_valence_states_at_300_K_per_cm3": 4e+19, "valence_top_at": "X", "distance_to_the_next_valence_band_eV": 0.84}, "structure": {"cell": {"a": 8.416}, "sites": [["Tl", "8c", 0.25, 0.25, 0.25], ["Pa", "4a", 0, 0, 0], ["Ta", "4b", 0.5, 0.5, 0.5], ["O", "24e", 0.2618, 0, 0]], "relaxed_in": "r²SCAN", "starting_structure": "a calculated one from the Alexandria database"}, "ground_state": {"method": "r²SCAN", "program": "dft", "energy_above_hull_meV_per_atom": 29, "magnetic_order": "none"}, "notes_on_the_results": {"on_the_method": {"known_error": "We have no test on bands as narrow as its electrons', whose masses depend strongly on the functional, and whose real carriers often hop as small polarons."}}, "run_times": {"this_property": ["r²SCAN single point with band energies, 4 runs (10 atoms, 4×4×4 k-mesh): from 7 s (bands at 20 k-points) to 15 s (bands at 102 k-points) on 4 vCPUs (Intel Xeon), summing to 44 s.", "r²SCAN single point with band energies, 2 runs (10 atoms, 4×4×4 k-mesh, bands at 320 k-points): 7 to 15 s each on 16 vCPUs.", "BoltzTraP2, band interpolation and Boltzmann transport (10 atoms, 5 bands, 317 irreducible k-points): 10 s on 4 vCPUs (AMD EPYC).", "Together these used 9.5 vCPU-minutes."]}}